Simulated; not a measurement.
{"title": "the first reaction of Cl₂ near the Si–Si back bond of (*Si)(*SiH)₂SiCl, on Si(110), with one H on each top Si atom", "sort": "an etchant's first reaction at a bond", "process": "chemical etching, by neutral molecules or atoms in a vacuum, with no ions, light or solvent", "equation": "the surface + Cl₂(g) → Cl (on a further Si55) + Cl (on the site's own Si49 and its neighbour Si56), with the surface's Si37–Si55 and Si49–Si56 parted", "notation": "A star marks an atom that is bound to the rest of the solid, a dot a dangling bond, and (g) one molecule or atom in the gas.", "surface": "Si(110), with one H on each top Si atom. On the reacting Si atom, Cl took the place of H.", "molecules": ["Cl₂, chlorine"], "method": {"slab": "The slab was cut from the bulk crystal, with 5 atomic layers and an H-capped back. The lowest layer and its H are held. For this record DFT relaxed all but the 24 held atoms of the slab's 84 (Si₆₀H₂₃Cl), in a periodic cell of 11.53 by 10.87 Å at 90° (1.25 nm²) that is 27.5 Å high. The cell's sides and the held atoms' places were set beforehand, with our DFT code, another plane-wave PAW code.", "dft": "Plane-wave PAW DFT in VASP 6.6.1, with a cutoff of 500 eV, a 2×2 mesh of k-points shifted from Γ by 0.5 and 0.5 of a step, Gaussian smearing of 0.01 eV and a dipole correction. Each gas is one molecule in a box, at the same cutoff. The PAW datasets are VASP's Cl_h, H_GW and Si, whose projectors are applied in real space on slabs. Structures were converged on r²SCAN+rVV10's own forces, to 0.03 eV/Å unless a doubt says otherwise, by our optimiser, in which a learned potential only chooses the next point. Each energy is then a single point from a fresh start, with its total moment held at a whole number. Where a closed shell on a slab had orbitals that polarise easily, or a narrow gap, a start with opposed moments was tried too, and a triplet if that won, if the gap was narrow or, in r²SCAN+rVV10, if one atom had filled and empty levels close together. A molecule with a small gap was tried at other total moments. Other methods began from r²SCAN+rVV10's moments, and on a slab kept an open shell's total. The lowest state is given, and that search can miss a lower one. The values in HSE06-D3(BJ), rev-vdW-DF2 and RPBE are such single points on r²SCAN+rVV10's structures, and not those methods' own minima or saddles. RPBE has no dispersion term, so can put a state that dispersion binds, as it does a large adsorbed molecule, far too high. Short launches in RPBE start each run, seed its spins, and print the charges of r²SCAN+rVV10's orbitals, which they then hold still. Their energies and forces, of which VASP can warn, aren't used. HSE06's exact exchange is on VASP's coarser grid (PRECFOCK = Fast), which by an estimate puts about 1% of such cases off by 0.02 to 0.05 eV, or over 10% of a small value.", "search": "Paths were searched with the potential PET-MAD (PET-MAD-S 1.6, learned from r²SCAN without spin), with D3(BJ) added. From 3 choices of reacting atoms it relaxed 99 poses with the bonds half made, tried to climb from 14 of them to saddles, and drove the bonds from 10 other starts, and found 11 paths, repeats included. The choices were of these sorts: end on; side on. 6 of the lowest paths were then tried in DFT. The record gives one that runs downhill from the gas if there is one, and otherwise the lowest, preferring those without side reactions. Each saddle has a negative curvature in DFT, and was followed down on both sides. A lower path, or another reaction altogether, may exist. Any barrier between the gas and the path's start wasn't searched for in DFT. Beside those counts, a second search from 32 new starts, with another learned potential, offered DFT one further path. The path that is given came from it. Paths that begin after some other reaction were refused.", "zero_point_terms": "They are harmonic, from the vibrations of 9 atoms at and around the reacting bonds, with all the others held. DFT's are from central differences of 0.03 Å, which soften the turning of an X–H, so that a free H₂'s or HF's reads up to about 200i cm⁻¹. "}, "known_errors": ["Where 17 saddles from the same search were set against experiments, mostly for small molecules on silicon and metals, r²SCAN+rVV10's energy from the gas was off by 0.38 eV on average (70% of their mean size), and too low in 16. Against seven measured activation energies of eliminations from silanes, halodisilanes and germanes in the gas, r²SCAN+rVV10 with zero-point terms was off by 0.18 eV on average (8%), and missed our mark on the changes between like reactions (0.28 eV off, or about 100% of their mean size). On those molecules ωB97M-V (7%) and CCSD(T) (5%) met our marks. The highest step of one atom's removal didn't predict the measured activation energies of eight whole etches of Si and SiO₂, and missed our mark. Three of those, all by halogens or their atoms, had a stage for which no path to a stable product was found, and the other five were off by 0.8 eV on average (about 80%). These checks, and any counts of repeated searches, are from calculations in our DFT code, another code. The quickest 26 of 28 steps that were searched afresh in both codes had the same sort of outcome, though in one a search found only a part of the path. Their r²SCAN+rVV10 barriers and other energies differed by a mean 0.018 eV (under 2%), and by at most 0.05 eV but for two reaction energies (0.13 and 0.28 eV), whose searches probably found different products. The other 2 weren't compared.", "In a random 44 steps with a whole barrier, a harder search from another seed moved that by a mean 0.04 eV (3%), and lowered no highest saddle by over 0.05 eV, but in two it found only a barrier 0.3 or 0.5 eV (5 or 48%) higher. Of eight with a partial or stray path, it lowered one by 1.05 eV (75% of those barriers' mean). Of 11 with no barrier, it gave a saddle in one. ", "Energies are electronic ones, extrapolated to no smearing, with no zero-point, thermal or entropy terms and no spin–orbit coupling. They hold for this slab and coverage, and the slab's size wasn't varied for this case.", "Only this bond was searched, so the etchant may react more easily at another. "], "doubts": ["Some of these results are doubtful; see the notes after them."], "reacting_bonds": {"mechanism_searched": "A search for the cleavage of just this bond found no path from the whole etchant and surface. So this one asked only for one Cl–Cl bond's parting beside it, and the equation tells what followed.", "how_the_search_began": "end on", "bonds_to_break": ["Cl85–Cl86"], "pairs_that_the_search_drew_together": ["Si49–Cl85"]}, "outcome": "One saddle was found on the path.", "values": [{"quantity": "barrier"}, {"quantity": "saddle's energy from the gas"}, {"quantity": "reverse barrier"}, {"quantity": "largest rise"}, {"quantity": "adsorption energy", "definition": "The energy of the path's start less that of the reactants apart. It's negative where the gas binds, before it reacts. Only places near the reacting sites were searched.", "eV": {"r²SCAN+rVV10": -0.2, "HSE06-D3(BJ)": -0.21, "rev-vdW-DF2": -0.23, "RPBE": 0.16}, "agreement": "The slab's 3 methods with dispersion agree on the sign, and span 0.03 eV, or 15% of r²SCAN+rVV10's value. RPBE, without dispersion, has the opposite sign to r²SCAN+rVV10.", "zero_point_term_to_add_eV": {"r²SCAN+rVV10": 0.01}}, {"quantity": "reaction energy", "definition": "The energy of the path's end less that of the reactants apart. It's negative where the step releases energy. The product is the minimum in which this path ends, and may not be the lowest.", "eV": {"r²SCAN+rVV10": -0.58, "HSE06-D3(BJ)": -0.59, "rev-vdW-DF2": -0.58, "RPBE": 0.18}, "agreement": "The slab's 3 methods with dispersion agree on the sign, and span 0.01 eV, or 2% of r²SCAN+rVV10's value. RPBE, without dispersion, has the opposite sign to r²SCAN+rVV10.", "zero_point_term_to_add_eV": {"r²SCAN+rVV10": 0.04}}], "states": {"about": "All of these are r²SCAN+rVV10's, unless a key names another method. An atom's number is its place in the cell, and a bonded neighbour is any atom within about 1.3 times the sum of the covalent radii, which at a saddle can be a mere contact. Energies count from the surface before the step, with any arriving gas far away. An imaginary wavenumber is from DFT's curvature along a direction that the optimiser's model gave, so its size is roughly a lower limit. Stiff vibrations are the harmonic ones above 1300 cm⁻¹, of the atoms around the reacting bonds alone. A slab's gap and edges are those of the whole thin slab at its k-points, surface states and underside included, so they aren't the material's own. Those points omit Γ, so they can overstate even the slab's gap, and serve only to compare states. Where a molecule has no bound empty level, its LUMO is a state of its box. The dipole is the whole cell's, and is positive where its positive end is on top. Bader's charges are left out where their basins were doubtful, and on a slab with covalent bonds between like atoms, where their signs can mislead. Hirshfeld's are on another scale, and are usually several times smaller. ", "in_order": [{"state": "the surface before the step", "is": "a minimum", "stiff_vibrations_per_cm": [2151, 2153], "bonded_neighbours_Å": {"Si49": "Cl84 2.09, Si56 2.34, Si58 2.34, Si46 2.35"}, "hirshfeld_charges_e": {"Si49": 0.1}, "gap_eV": {"r²SCAN+rVV10": 2.08, "HSE06-D3(BJ)": 2.52}, "band_edges_from_the_vacuum_eV": {"r²SCAN+rVV10": {"highest_filled": -5.47, "lowest_empty": -3.39}, "HSE06-D3(BJ)": {"highest_filled": -5.72, "lowest_empty": -3.2}}, "dipole_e_Å": -0.11}, {"state": "the arriving gas", "is": "a molecule of Cl₂", "lengths_Å": {"Cl85–Cl86": 1.99}, "bonded_neighbours_Å": {"Cl85": "Cl86 1.99", "Cl86": "Cl85 1.99"}, "hirshfeld_charges_e": {"Cl85": 0.0, "Cl86": 0.0}, "homo_lumo_gap_eV": {"r²SCAN+rVV10": 3.5, "HSE06-D3(BJ)": 4.8}}, {"state": "the path's start", "is": "a minimum", "energy_eV": -0.2, "lengths_Å": {"Cl85–Cl86": 2.01, "Si49–Cl85": 3.73}, "stiff_vibrations_per_cm": [2055, 2168], "bonded_neighbours_Å": {"Si49": "Cl84 2.09, Si58 2.34, Si56 2.34, Si46 2.36", "Cl85": "Cl86 2.01", "Cl86": "Cl85 2.01"}, "hirshfeld_charges_e": {"Si49": 0.09, "Cl85": 0.04, "Cl86": -0.02}, "gap_eV": {"r²SCAN+rVV10": 1.5, "HSE06-D3(BJ)": 2.23}, "dipole_e_Å": -0.2}, {"state": "the saddle", "is": "a saddle", "lengths_Å": {"Cl85–Cl86": 2.29, "Si49–Cl85": 2.54}, "stiff_vibrations_per_cm": [2141, 2177], "bonded_neighbours_Å": {"Si49": "Cl84 2.07, Cl85 2.54, Si58 2.34, Si46 2.43", "Cl85": "Cl86 2.29, Si56 2.46, Si49 2.54", "Cl86": "Cl85 2.29"}, "hirshfeld_charges_e": {"Si49": 0.13, "Cl85": 0.05, "Cl86": -0.21}, "gap_eV": {"r²SCAN+rVV10": 1.13, "HSE06-D3(BJ)": 1.55}, "dipole_e_Å": -0.69, "other_bonds_since_the_reactants": "Si56–Cl85 formed"}, {"state": "the path's end", "is": "a minimum", "energy_eV": -0.58, "lengths_Å": {"Cl85–Cl86": 4.45, "Si49–Cl85": 2.31}, "stiff_vibrations_per_cm": [2172, 2216], "bonded_neighbours_Å": {"Si49": "Cl84 2.05, Cl85 2.31, Si58 2.32, Si46 2.38", "Cl85": "Si56 2.17, Si49 2.31", "Cl86": "Si55 2.15"}, "hirshfeld_charges_e": {"Si49": 0.2, "Cl85": 0.07, "Cl86": -0.17}, "gap_eV": {"r²SCAN+rVV10": 1.59, "HSE06-D3(BJ)": 2.02}, "dipole_e_Å": -0.27, "other_bonds_since_the_reactants": "Si55–Cl86 and Si56–Cl85 formed, and Si37–Si55 and Si49–Si56 parted"}]}, "structures": {"about": "Positions in Å of the reacting groups and the atoms that hold them, with the vacuum along +z. The minima and saddles are r²SCAN+rVV10's. The slab is periodic in its plane, so two bonded atoms may be printed a cell apart.", "the path's start": "Si46 5.76 2.73 12.98; Si49 5.77 4.14 14.86; Si55 3.83 -0.02 14.88; Si56 3.82 5.43 14.84; Si58 7.71 5.45 14.87; Cl84 5.78 2.96 16.58; Cl85 5.22 6.35 17.82; Cl86 6.65 6.44 19.23", "the saddle": "Si46 5.71 2.79 13.01; Si49 5.81 4.19 14.99; Si55 3.83 -0.03 14.89; Si56 3.63 5.58 14.93; Si58 7.77 5.47 14.87; Cl84 5.92 2.68 16.41; Cl85 5.11 5.73 16.88; Cl86 5.77 6.50 18.93", "the path's end": "Si46 5.61 2.63 13.00; Si49 6.18 3.87 14.95; Si55 3.84 -0.57 15.80; Si56 3.25 5.83 14.86; Si58 7.86 5.45 14.82; Cl84 6.37 2.63 16.57; Cl85 4.87 5.31 16.21; Cl86 3.82 9.36 17.73"}, "notes_on_the_results": {"doubts": ["By the path's end, Si37–Si55 and Si49–Si56 parted too. The search didn't ask for that, and the energies include it.", "Another proposed path, which might be lower, came to nothing in DFT. It reacted in another way first."]}, "run_times": ["r²SCAN+rVV10 relaxation in VASP, with the learned potential PET-MAD choosing the steps (84 atoms): 449 s on 16 vCPUs (AMD EPYC).", "r²SCAN+rVV10 single point in VASP, after a rough start in RPBE, 11 runs (84 to 86 atoms): 220 to 1,931 s each on 32 vCPUs (AMD EPYC, Intel Xeon).", "search for the step's paths with the learned potential PET-MAD and D3(BJ), 2 runs (86 atoms): 2,447 to 4,865 s each on 16 vCPUs (AMD EPYC).", "starts for a second search with the learned potential PET-MAD and D3(BJ), 2 runs (86 atoms): 286 to 437 s each on 8 vCPUs (AMD EPYC).", "searches for saddles and their ends with a learned potential, and not DFT, 2 runs (86 atoms): 35 to 176 s each on one shared H100.", "search for the lowest product with the learned potential PET-MAD and D3(BJ) (86 atoms): 179 s on 16 vCPUs (AMD EPYC).", "r²SCAN+rVV10 relaxation in VASP, with the learned potential PET-MAD choosing the steps, 7 runs (84 to 86 atoms): 242 to 988 s each on 32 vCPUs (AMD EPYC, Intel Xeon).", "r²SCAN+rVV10 relaxation of a molecule in VASP, with the learned potential PET-MAD choosing the steps (2 atoms): 92 s on 8 vCPUs (AMD EPYC).", "r²SCAN+rVV10 single point of a molecule in VASP, after a rough start in RPBE (2 atoms): 130 s on 8 vCPUs (AMD EPYC).", "rev-vdW-DF2 single point of a molecule in VASP, after a rough start in RPBE (2 atoms): 137 s on 8 vCPUs (AMD EPYC).", "RPBE single point of a molecule in VASP, after a rough start in RPBE (2 atoms): 50 s on 8 vCPUs (AMD EPYC).", "HSE06-D3(BJ) single point of a molecule in VASP, after a rough start in RPBE (2 atoms): 31 s on 8 vCPUs (AMD EPYC).", "rev-vdW-DF2 single point in VASP, after a rough start in RPBE, 6 runs (84 to 86 atoms): 177 to 817 s each on 16 vCPUs (AMD EPYC, Intel Xeon).", "RPBE single point in VASP, after a rough start in RPBE, 6 runs (84 to 86 atoms): 163 to 514 s each on 16 vCPUs (AMD EPYC, Intel Xeon).", "HSE06-D3(BJ) single point in VASP, after a rough start in RPBE, 6 runs (84 to 86 atoms): 590 to 3,360 s each on 32 vCPUs (AMD EPYC, Intel Xeon).", "r²SCAN+rVV10 force constants by finite differences in VASP, 6 runs (84 to 86 atoms): 2,943 to 4,525 s each on 32 vCPUs (AMD EPYC, Intel Xeon).", "r²SCAN+rVV10 force constants by finite differences in VASP (2 atoms): 271 s on 8 vCPUs (AMD EPYC).", "single points on a second search's paths with the learned potential PET-MAD and D3(BJ) (86 atoms): 27 s on 4 vCPUs (AMD EPYC).", "r²SCAN+rVV10 search for saddles and their ends in VASP, with the learned potential PET-MAD choosing the steps (86 atoms): 43,814 s on 32 vCPUs (AMD EPYC).", "search for open lines to the bond with the learned potential PET-MAD and D3(BJ) (86 atoms): 502 s on 16 vCPUs (AMD EPYC).", "search for an intact product with the learned potential PET-MAD and D3(BJ) (86 atoms): 236 s on 16 vCPUs (Intel Xeon)."]}